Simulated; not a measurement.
{"formula": "Ba3In2O6", "space_group": "I4/mmm", "property": "barrier to an ion's migration", "of": {"ion": "O", "charge": -2, "mechanism": "interstitial", "path": "the easiest"}, "method": {"name": "HSE06 in a supercell, on paths from nudged elastic bands in the learned potential PET-OMat", "program": "The DFT code, with UPET 0.3.1 and ASE 3.30 for the paths", "known_error": "In our tests on 21 barriers of charged defects in insulators, nearly all of them vacancies, HSE06 missed the measured one by 0.16 eV on average and was too low in 17, where r²SCAN missed by 0.13 eV."}, "notes": ["The barrier is the least energy, above the lowest form of one isolated interstitial, at which the hops that were found join into an endless path. The energy to make the interstitial, its binding to other defects, and zero-point motion are left out.", "Each energy has its own size correction, for the strain between the defect and its periodic copies, which the potential finds in a cell of 198 atoms.", "HSE06 samples the supercell's whole zone with one special k-point.", "The ions may move in turn, so at the saddle the one that moves farthest needn't be in the bottleneck.", "Within one search, any second potential only recalculates the energies, with no atom moved, and its figures aren't given here.", "The search follows a limited number of forms and hops, and can miss a lower path.", "Fixed settings of the search for hops, unless a run says otherwise: BFGS relaxes the defect's forms to 0.015 eV/Å or for 150 steps, whichever comes first. A band starts with 5 to 9 images between its ends, and has springs of 1 eV/Å² and the improved tangent. FIRE moves it to 0.3 eV/Å or for 25 steps, and then, with its top image climbing and looser limits for the others, to 0.04 eV/Å or for 80 steps. A band that passes a resting place is split there. A top image that hasn't settled is then moved on its own, by BFGS. A hop is given up if its ends relax to other places, if over 0.12 eV/Å is left on its top image, or if an atom jumps over 2.2 Å between images. In a larger cell BFGS relaxes each form and saddle to 0.01 eV/Å or for 110 steps, with a saddle kept from moving along its band. Any band still running 120 minutes into the search is stopped, and so is any relaxation at 180 minutes.", "Fixed settings of DFT's correction of a hop: it takes up to 10 quasi-Newton steps, which start from the potential's force constants and move no atom over 0.2 Å. They end once the next is predicted to change the energy by under 0.02 eV, or 0.06 after the last that is allowed, and that change is added. A saddle whose first forces reach 0.15 eV/Å (rms) is also tested by a step off it, if any step is left. HSE06 takes its own such steps after the semilocal functional's, from that one's geometry and force constants wherever it has settled the cell.", "The remaining notes are on the crystal's structure and ground state.", "The gap of an oxide of Zn, Cd, In or tetravalent Sn in r²SCAN is often half the real one."], "caution": "Some of these results are doubtful; see the notes after them.", "structure": {"cell": {"a": 4.203, "c": 21.652}, "sites": [["Ba", "2a", 0, 0, 0], ["Ba", "4e", 0, 0, 0.1831], ["In", "4e", 0, 0, 0.3977], ["O", "4e", 0, 0, 0.3016], ["O", "8g", 0, 0.5, 0.084]], "relaxed_in": "r²SCAN", "starting_structure": "a measured one from the Crystallography Open Database"}, "values": {"barrier_eV": 0.87, "path_crosses_the_crystal": "in the ab plane", "hops_calculated_in_DFT": [{"between": "two like interstitial sites", "atoms_move_by_Å": [2.78, 2.77], "saddle_above_the_lowest_form_eV": 0.87}], "neighbours_of_the_ion_that_moves_farthest": {"at_the_limiting_saddle": "2 In at 2.06 to 2.11 Å and 4 Ba at 2.82 to 2.91 Å", "nearest_other_atom_there": "O at 2.94 Å", "nearest_In_there_had_they_not_moved": "2.20 to 2.23 Å"}, "size_correction_in_the_barrier_eV": 0.03, "by_the_learned_potential_alone": {"barrier_eV": 0.99, "energies_along_the_limiting_hop_without_size_correction_eV": [0.0, 0.32, 0.97, 0.69, 0.31, 0.2, 0.3, 0.67, 0.96, 0.3, 0.0], "limiting_hop_bows_by_Å": 0.4}}, "ground_state": {"method": "r²SCAN", "program": "dft", "energy_above_hull_meV_per_atom": 0, "magnetic_order": "none"}, "notes_on_the_results": {"notes": ["The supercell has 99 atoms and repeats every 12.6 Å, with the crystal's lattice held. The interstitial is made by adding O²⁻, against a uniform background charge, so no polaron goes with it. The lattice is r²SCAN's, and HSE06's own could give another barrier. PET-MAD was tried first, but didn't reach the saddle of a hop that might decide the barrier. The potential has no notion of charge, so its own energies may be those of another charge.", "The potential's own values, the hops' lengths and the size corrections come from structures that the learned potential PET-OMat relaxed and DFT didn't. The potential was trained on PBE, and has no notion of charge.", "As the potential relaxes it, without DFT, the interstitial is at (0.50, 0.50, 0.00), with 2 In at 2.11 Å and 4 Ba at 2.84 Å.", "The path passes a resting place that DFT didn't calculate, and that the potential, on a structure that it alone relaxed, puts within 0.20 eV of the lowest form. If DFT had it lower than that form, the barrier would be higher by the difference.", "In the potential, and before any correction for the cell's size, the limiting hop has a resting place on the way, 0.77 eV below the saddle.", "For comparison, r²SCAN by the DFT code puts the limiting saddle 0.98 eV above the same form of the interstitial, with the same correction for the cell's size, where HSE06 has 0.87.", "On the interstitial as r²SCAN had relaxed it, HSE06 found forces of 0.09 eV/Å (rms), and took 1 step, which moved atoms by up to 0.02 Å. On the saddle as r²SCAN had relaxed it, HSE06 found forces of 0.09 eV/Å (rms), and took 1 step, which moved atoms by up to 0.04 Å."]}, "run_times": {"this_property": ["HSE06 single point, 5 runs: from 13 s (11 atoms, 25 k-points) to 7.9 min (100 atoms, 1 k-point, charged cell) on 16 vCPUs (AMD EPYC), summing to 27 min.", "r²SCAN single point, 5 runs: from 3 s (11 atoms, 25 k-points) to 2.3 min (100 atoms, 1 k-point, charged cell) on 4 vCPUs (AMD EPYC), summing to 7.6 min.", "The learned potential PET-MAD, relaxations and nudged elastic bands for an interstitial's hops (100 atoms, at least 1 path, minima and saddles relaxed again with 199 atoms): 99 min on 16 vCPUs (AMD EPYC).", "The learned potential PET-OMat, relaxations and nudged elastic bands for an interstitial's hops (100 atoms, at least 2 paths, minima and saddles relaxed again with 199 atoms): 12 min on 16 vCPUs (AMD EPYC).", "The learned potential PET-OMat, finite-difference Hessian to precondition DFT's steps, 2 runs (100 atoms): 52 s each on 4 vCPUs (Intel Xeon).", "Together these used 38 vCPU-hours."]}}